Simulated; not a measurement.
{"formula": "ZrCuAg", "space_group": "P-6m2", "property": "electric field gradients and quadrupole couplings", "method": {"name": "r²SCAN", "program": "dft", "known_error": "In our tests on 74 crystals, 83 quadrupole couplings of various elements lay typically 10% from the measured ones, and within 25% four times in five, though small ones can be far off."}, "notes": ["The gradients are for atoms at rest. Vzz is the tensor's principal value of largest size. A coupling is the size of eQVzz/h, for the isotope's tabulated quadrupole moment Q (Stone, IAEA, INDC(NDS)-0833, 2021)."], "caution": "Some of these results are doubtful; see the notes after them.", "values": {"sites": {"Zr": {"Vzz_1e21_V_per_m2": 6.62, "asymmetry": 0.0, "isotope": "91Zr", "quadrupole_coupling_size_MHz": 28.2, "highest_NQR_line_MHz": 8.45}, "Cu": {"Vzz_1e21_V_per_m2": 4.18, "asymmetry": 0.0, "Vzz_axis": "along c (towards a neighbouring Cu)", "isotope": "63Cu", "quadrupole_coupling_size_MHz": 22.2, "highest_NQR_line_MHz": 11.1}, "Ag": {"Vzz_1e21_V_per_m2": 9.36, "asymmetry": 0.0}}}, "structure": {"cell": {"a": 4.533, "c": 2.847}, "sites": [["Zr", "1a", 0, 0, 0], ["Cu", "1d", "1/3", "2/3", 0.5], ["Ag", "1f", "2/3", "1/3", 0.5]], "relaxed_in": "r²SCAN", "starting_structure": "a calculated one from the Alexandria database"}, "ground_state": {"method": "r²SCAN", "program": "dft", "energy_above_hull_meV_per_atom": 81, "magnetic_order": "none"}, "notes_on_the_results": {"notes": ["By Löwdin's projections, Cu's d orbitals hold 9.72 electrons, and dxy + dx²−y² − (dxz + dyz)/2 − dz² is −0.03, with z along the axis of Vzz. These counts move charge from anions to cations, so they compare only between sites with like neighbours, and to about 0.03 electron. A positive imbalance makes Vzz more positive, but uneven p orbitals, which aren't counted, often outweigh it.", "At Zr and Ag, a coarser mesh of k-points may change the gradient by up to a quarter, or by 0.04 × 10²¹ V/m² where it is small."]}, "run_times": {"this_property": ["r²SCAN single point with electric field gradients (3 atoms, 24,375 k-points): 19 s on 16 vCPUs (AMD EPYC).", "r²SCAN single point with electric field gradients (3 atoms, 9,396 k-points): 30 s on 4 vCPUs (Intel Xeon).", "r²SCAN single point (3 atoms, 5,175 k-points): 21 s on 4 vCPUs (Intel Xeon).", "Together these used 8.5 vCPU-minutes."]}}